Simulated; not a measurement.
{"series": "Guests making the same hops into vacancies of amorphous Ta₄₀W₃₅Si₂₅, in which only the guest changes", "guest": "Be", "host": "amorphous Ta₄₀W₃₅Si₂₅", "what": "One Be atom on a site of Ta or W, hopping into a vacancy of that site's element beside it. A real glass needn't diffuse by vacancies, which can close up, above all when it's warm.", "method": "Plane-wave PAW DFT in our DFT code, in neutral cells at the host's own lattice, with a Gaussian smearing of 0.1 eV and no vibrational terms. r²SCAN relaxed the atoms to about 0.025 eV/Å, and ran climbing-image elastic bands to 0.06, at the one k-point (¼, ¼, ¼) and without the program's default test that a top has only one unstable direction. Its energies are single points with a search for lower electronic states, on a shifted 2×2×2 mesh, with a smooth cutoff centred on 510 eV, and are extrapolated to no smearing. PBEsol and RPBE have the same structures, scaled to the host's volume in that functional, with no relaxation or search of their own, so a very low barrier can come out negative. They start from r²SCAN's state, or for a foreign guest from V to Ni afresh, with a moment on it.", "search": "The learned potential PET-MAD-S 1.6 tried 24 random vacancies, each with up to three of its nearest like atoms. 22 stayed open at both ends of a hop with a barrier, and each took its easiest such hop. r²SCAN ran 12 of them for the host's own atom, and these are among those that it confirmed. So they aren't a fair sample of all its sites, and probably favour that atom over a guest. A guest starts from that atom's band. The potential also relaxed three bowed paths for it, and r²SCAN ran the lowest that went another way, if that was about as low. Other neighbours' hops, and the vacancy's way back round the guest, weren't tried.", "definitions": "The substitution energy is that of exchanging a host atom for the guest, with both elements as reservoirs. It and the binding count from any lower state to which the host relaxed once its atom was put back (host_settled_by_eV). A vacancy's formation energy is against its own element too. The binding is positive where the guest makes the vacancy cheaper to form. The barrier is the path's top over its start. The activation over the host's own atom is the guest's barrier, less that atom's on the same hop and less the binding. An element's reference is its crystal, relaxed in each functional: hexagonal close-packed Be; body-centred cubic Ta; body-centred cubic W. A rate is (kT/h) exp(−barrier/kT), with that prefactor assumed, for a guest that is already at the start. It ignores the hop back, and so is no rate of diffusion. Neighbours lie within 0.45 Å of the sum of the two covalent radii. Charges and volumes are Bader's, and are null where the program warned of unstable basins at or beside the guest, and for Be, whose charges proved erratic. Moments are Hirshfeld's, and in a host that is otherwise no magnet a small one on the cell alone may be an artefact. atoms_near lists those within 3.6 Å of the guest, by their x, y and z from it in Å. band is at the one k-point, and gives each image's distance of the guest from its start in Å, and its energy in eV. Of the other bands, an unfinished one was usually stopped as too high, so its top is no saddle, and one to no well ends under 0.05 eV below its top. band's_warnings are the program's own codes. estimated_change_at_a_relaxed_volume_eV comes from the pressures and the bulk modulus, and isn't included in any value.", "lab_check": "This sort of host hasn't been checked. In metallic glasses, changes between guests in the main method's mean activation over the host's own atom missed those in measured activation energies of diffusion by 105% of their size.", "known_errors": "Sites differ, and one guest's barriers in one host scatter by a median 60% of their mean. A missed path leaves a barrier too high. Twice as many bowed paths from another seed moved 48 barriers by a mean of 0.000 eV (0.0% of their mean size). Going from the one k-point to the mesh moved 1309 barriers of voids and vacancies by a mean of 0.05 eV (5% of their mean size), and a 3×3×3 mesh then moved 16 voids' barriers by a mean of 0.02 eV (1% of their mean size). VASP's r²SCAN, on the same structures, differed from 23 barriers by a mean of 0.005 eV (0.5% of their mean size). The test of a top's order left 13 voids' barriers unchanged, 12 of them in metallic glasses. Three more, in trial cells of nitrides, gave no comparison, as the repeat found a lower start. No larger cell was tried.", "the_host": {"cells": "3 periodic cells with no surface, chosen from four or five for a low energy and no strong Bragg peak, though so small a cell can be partly ordered or demixed. Learned potentials quenched them from the melt (NEP89, under 1 GPa, at about 4 and 60 K/ps). The learned PET-MAD-S 1.6 annealed each briefly and kept whichever of 570 or more local disturbances, swaps of unlike atoms among them, lowered it, and r²SCAN relaxed it to about zero stress. Such a glass can still settle further, and a deposited film can be more porous, less pure or crystalline.", "atoms_in_a_cell": {"Si": 25, "Ta": 40, "W": 35}, "in_r²SCAN_without_spin": {"density_g_cm3": 14.7, "one_cell's_rough_bulk_modulus_GPa": 240, "states_at_the_Fermi_level_per_eV_and_atom": 0.52, "mean_Bader_charges_e": {"Si": -0.92, "Ta": 0.78, "W": -0.23}}}, "over_the_hops": {"on_Ta_sites": {"substitution_energy_eV": {"count": 2, "mean": {"r²SCAN": 1.09, "PBEsol": 1.04, "RPBE": 0.94}, "r²SCAN's_range": [0.78, 1.39], "r²SCAN's_standard_error": 0.3, "methods'_agreement_beyond_0.05_eV": {"on_each_member's_sign": {"agree": 2, "disagree": 0}, "on_each_pair's_order": {"agree": 1, "disagree": 0}}}, "binding_to_the_vacancy_eV": {"count": 2, "mean": {"r²SCAN": -0.13, "PBEsol": -0.13, "RPBE": -0.13}, "r²SCAN's_range": [-0.15, -0.11], "r²SCAN's_standard_error": 0.02, "methods'_agreement_beyond_0.05_eV": {"on_each_member's_sign": {"agree": 2, "disagree": 0}, "on_each_pair's_order": {"agree": 0, "disagree": 0, "too_close_to_tell": 1}}}, "barrier_eV": {"count": 2, "mean": {"r²SCAN": 0.26, "PBEsol": 0.24, "RPBE": 0.23}, "r²SCAN's_range": [0.2, 0.32], "r²SCAN's_standard_error": 0.06, "methods'_agreement_beyond_0.05_eV": {"on_each_member's_sign": {"agree": 2, "disagree": 0}, "on_each_pair's_order": {"agree": 1, "disagree": 0}}}, "activation_over_the_host's_own_atom_eV": {"count": 2, "mean": {"r²SCAN": -0.55, "PBEsol": -0.51, "RPBE": -0.47}, "r²SCAN's_range": [-1.06, -0.03], "r²SCAN's_standard_error": 0.51, "methods'_agreement_beyond_0.05_eV": {"on_each_member's_sign": {"agree": 1, "disagree": 0, "too_close_to_tell": 1}, "on_each_pair's_order": {"agree": 1, "disagree": 0}}}}, "on_W_sites": {"substitution_energy_eV": {"count": 2, "mean": {"r²SCAN": 0.17, "PBEsol": 0.21, "RPBE": 0.15}, "r²SCAN's_range": [0.16, 0.18], "r²SCAN's_standard_error": 0.01, "methods'_agreement_beyond_0.05_eV": {"on_each_member's_sign": {"agree": 2, "disagree": 0}, "on_each_pair's_order": {"agree": 0, "disagree": 0, "too_close_to_tell": 1}}}, "binding_to_the_vacancy_eV": {"count": 1, "mean": {"r²SCAN": 0.36, "PBEsol": 0.43, "RPBE": 0.34}, "methods'_agreement_beyond_0.05_eV": {"on_each_member's_sign": {"agree": 1, "disagree": 0}}}, "barrier_eV": {"count": 1, "mean": {"r²SCAN": 2.12, "PBEsol": 2.16, "RPBE": 1.96}, "methods'_agreement_beyond_0.05_eV": {"on_each_member's_sign": {"agree": 1, "disagree": 0}}}, "activation_over_the_host's_own_atom_eV": {"count": 1, "mean": {"r²SCAN": -1.01, "PBEsol": -1.0, "RPBE": -0.97}, "methods'_agreement_beyond_0.05_eV": {"on_each_member's_sign": {"agree": 1, "disagree": 0}}}}}, "hops": [{"hop": 1, "cell": 1, "between_sites_of": "Ta", "barrier_eV": {"r²SCAN": 0.32, "PBEsol": 0.3, "RPBE": 0.31}, "end_over_start_eV": {"r²SCAN": -0.16, "PBEsol": -0.15, "RPBE": -0.16}, "substitution_energy_eV": {"r²SCAN": 0.78, "PBEsol": 0.76, "RPBE": 0.68}, "binding_to_the_vacancy_eV": {"r²SCAN": -0.11, "PBEsol": -0.11, "RPBE": -0.11}, "activation_over_the_host's_own_atom_eV": {"r²SCAN": -0.03, "PBEsol": 0.0, "RPBE": 0.0}, "barrier_of_the_host's_own_atom_eV": {"r²SCAN": 0.47, "PBEsol": 0.41, "RPBE": 0.42}, "vacancy's_formation_energy_with_no_guest_eV": {"r²SCAN": 3.08, "PBEsol": 3.1, "RPBE": 2.87}, "log10_of_the_hop's_rate_per_s": {"100 °C": {"r²SCAN": 8.5, "PBEsol": 8.8, "RPBE": 8.8, "spread": 0.3}, "400 °C": {"r²SCAN": 10.7, "PBEsol": 10.9, "RPBE": 10.9, "spread": 0.2}}, "in_r²SCAN": {"with_no_vacancy": {"distance_from_the_site_Å": 0.6, "neighbours": {"Si": {"count": 2, "shortest_Å": 2.41, "mean_Å": 2.44}, "Ta": {"count": 4, "shortest_Å": 2.55, "mean_Å": 2.82}, "W": {"count": 3, "shortest_Å": 2.57, "mean_Å": 2.68}}, "charge_e": null, "moment_μB": 0.0}, "at_the_start": {"neighbours": {"Si": {"count": 2, "shortest_Å": 2.4, "mean_Å": 2.45}, "Ta": {"count": 3, "shortest_Å": 2.84, "mean_Å": 2.91}, "W": {"count": 3, "shortest_Å": 2.57, "mean_Å": 2.72}}, "charge_e": null, "moment_μB": 0.0, "atoms_near": "Si -1.05 0.28 -2.14; Si -1.58 0.71 1.79; Si 2.55 0.07 -0.09; W 1.21 1.26 -1.89; W -2.65 -0.12 -0.38; Ta -1.06 2.61 -0.35; W 1.71 2.30 0.53; Ta -1.66 -2.18 1.03; Ta 1.68 -2.40 0.48; Si 0.37 -1.76 2.73; Ta 2.36 0.00 2.47"}, "at_the_top": {"neighbours": {"Si": {"count": 2, "shortest_Å": 2.37, "mean_Å": 2.42}, "Ta": {"count": 3, "shortest_Å": 2.67, "mean_Å": 2.85}, "W": {"count": 2, "shortest_Å": 2.62, "mean_Å": 2.76}}, "charge_e": null, "moment_μB": 0.0, "atoms_near": "Si -0.92 1.79 -1.25; Si 0.02 -2.47 0.22; W -2.35 0.99 0.58; Ta -1.40 -1.08 2.01; Ta 1.99 -1.29 1.45; W 1.47 2.35 -0.88; Ta -2.36 -1.84 -0.76; Si 2.85 1.22 0.93; Si -1.29 1.79 2.74; W 2.19 -2.45 -1.37; W -0.80 -1.54 -3.12"}, "moving_most_across_the_top": "the guest", "at_the_end": {"neighbours": {"Ta": {"count": 3, "shortest_Å": 2.68, "mean_Å": 2.82}, "W": {"count": 4, "shortest_Å": 2.51, "mean_Å": 2.65}}, "charge_e": null, "moment_μB": 0.0}, "jump_Å": 2.65, "neighbours_left_behind": 6, "other_atoms_that_moved_over_1_Å": [], "band": [[0.0, 0.0], [0.8, 0.22], [1.5, 0.34], [2.1, 0.15], [2.5, 0.08], [2.6, 0.03], [2.6, -0.08]], "moved_with_spin": false, "rise_in_the_cell's_pressure_from_start_to_top_GPa": 0.09, "estimated_change_at_a_relaxed_volume_eV": {"barrier": 0.01}}}, {"hop": 2, "cell": 1, "between_sites_of": "W", "no_barrier": "From both sites the guest relaxed to within 1 Å of one place, so it makes no hop between them.", "no_binding": "The guest's places with and without the vacancy are 2.9 Å apart, so the difference between two sites would count as binding.", "doubts": ["At the start, the guest lies over 1 Å from its place in the hop of the host's own atom."], "substitution_energy_eV": {"r²SCAN": 0.16, "PBEsol": 0.14, "RPBE": 0.11}, "barrier_of_the_host's_own_atom_eV": {"r²SCAN": 0.33, "PBEsol": 0.24, "RPBE": 0.26}, "vacancy's_formation_energy_with_no_guest_eV": {"r²SCAN": 2.27, "PBEsol": 2.39, "RPBE": 2.11}, "in_r²SCAN": {"with_no_vacancy": {"distance_from_the_site_Å": 0.5, "neighbours": {"Si": {"count": 3, "shortest_Å": 2.2, "mean_Å": 2.35}, "Ta": {"count": 4, "shortest_Å": 2.52, "mean_Å": 2.68}, "W": {"count": 1, "shortest_Å": 2.68, "mean_Å": 2.68}}, "charge_e": null, "moment_μB": 0.0}, "at_the_start": {"neighbours": {"Ta": {"count": 5, "shortest_Å": 2.75, "mean_Å": 2.85}, "W": {"count": 3, "shortest_Å": 2.71, "mean_Å": 2.75}}, "charge_e": null, "moment_μB": 0.0, "atoms_near": "Si -1.05 -2.33 0.09; W -1.47 -0.64 2.19; W 1.79 2.05 0.38; Ta -0.57 1.89 1.91; Ta 1.53 -2.22 -0.57; Ta 1.73 -0.07 2.19; W 1.64 0.18 -2.27; Ta -1.11 -0.54 -2.59; Ta -2.97 -0.78 -0.34; Ta 0.56 -2.61 2.06; Si -2.45 1.73 -1.59; W 3.59 0.12 -0.23"}}}, {"hop": 3, "cell": 2, "between_sites_of": "W", "end_over_start_eV": {"r²SCAN": 0.6, "PBEsol": 0.69, "RPBE": 0.6}, "substitution_energy_eV": {"r²SCAN": 0.18, "PBEsol": 0.27, "RPBE": 0.2}, "binding_to_the_vacancy_eV": {"r²SCAN": 0.36, "PBEsol": 0.43, "RPBE": 0.34}, "activation_over_the_host's_own_atom_eV": {"r²SCAN": -1.01, "PBEsol": -1.0, "RPBE": -0.97}, "barrier_of_the_host's_own_atom_eV": {"r²SCAN": 2.77, "PBEsol": 2.74, "RPBE": 2.59}, "vacancy's_formation_energy_with_no_guest_eV": {"r²SCAN": 1.08, "PBEsol": 1.14, "RPBE": 1.03}, "log10_of_the_hop's_rate_per_s": {"100 °C": {"r²SCAN": -15.8, "PBEsol": -16.3, "RPBE": -13.6, "spread": 2.7}, "400 °C": {"r²SCAN": -2.7, "PBEsol": -3.0, "RPBE": -1.5, "spread": 1.5}}, "in_r²SCAN": {"with_no_vacancy": {"distance_from_the_site_Å": 0.2, "neighbours": {"Si": {"count": 1, "shortest_Å": 2.44, "mean_Å": 2.44}, "Ta": {"count": 5, "shortest_Å": 2.63, "mean_Å": 2.8}, "W": {"count": 4, "shortest_Å": 2.61, "mean_Å": 2.78}}, "charge_e": null, "moment_μB": 0.0}, "at_the_start": {"neighbours": {"Si": {"count": 1, "shortest_Å": 2.25, "mean_Å": 2.25}, "Ta": {"count": 6, "shortest_Å": 2.68, "mean_Å": 2.82}, "W": {"count": 3, "shortest_Å": 2.52, "mean_Å": 2.61}}, "charge_e": null, "moment_μB": 0.0}, "at_the_top": {"neighbours": {"Si": {"count": 1, "shortest_Å": 2.17, "mean_Å": 2.17}, "Ta": {"count": 3, "shortest_Å": 2.39, "mean_Å": 2.48}}, "charge_e": null, "moment_μB": 0.0, "atoms_near": "Si -0.96 -1.49 1.25; Ta 1.07 1.14 -1.82; Ta -1.88 1.32 -1.02; Ta 1.74 -1.04 1.50; Si 2.36 1.43 0.37; W 1.87 -1.62 -1.97; Ta -0.01 -3.29 -0.51; Ta -2.70 0.21 2.18; W 1.42 1.62 2.74; Ta -3.20 -1.53 -0.26; Ta 0.21 3.57 -0.23"}, "moving_most_across_the_top": "the guest", "at_the_end": {"neighbours": {"Si": {"count": 2, "shortest_Å": 2.35, "mean_Å": 2.35}, "Ta": {"count": 5, "shortest_Å": 2.6, "mean_Å": 2.71}, "W": {"count": 1, "shortest_Å": 2.58, "mean_Å": 2.58}}, "charge_e": null, "moment_μB": 0.0}, "jump_Å": 3.27, "neighbours_left_behind": 7, "other_atoms_that_moved_over_1_Å": [], "band": [[0.0, 0.0], [0.2, 0.14], [0.6, 0.76], [1.2, 1.82], [1.7, 2.24], [2.1, 1.85], [2.7, 0.96], [3.0, 0.66], [3.2, 0.63], [3.3, 0.61]], "moved_with_spin": false, "rise_in_the_cell's_pressure_from_start_to_top_GPa": 0.98, "estimated_change_at_a_relaxed_volume_eV": {"barrier": 0.1}}}, {"hop": 4, "cell": 3, "between_sites_of": "Ta", "barrier_eV": {"r²SCAN": 0.2, "PBEsol": 0.17, "RPBE": 0.16}, "end_over_start_eV": {"r²SCAN": -0.11, "PBEsol": -0.05, "RPBE": -0.09}, "substitution_energy_eV": {"r²SCAN": 1.39, "PBEsol": 1.31, "RPBE": 1.19}, "binding_to_the_vacancy_eV": {"r²SCAN": -0.15, "PBEsol": -0.14, "RPBE": -0.16}, "activation_over_the_host's_own_atom_eV": {"r²SCAN": -1.06, "PBEsol": -1.02, "RPBE": -0.93}, "barrier_of_the_host's_own_atom_eV": {"r²SCAN": 1.41, "PBEsol": 1.34, "RPBE": 1.25}, "vacancy's_formation_energy_with_no_guest_eV": {"r²SCAN": 2.66, "PBEsol": 2.61, "RPBE": 2.42}, "log10_of_the_hop's_rate_per_s": {"100 °C": {"r²SCAN": 10.1, "PBEsol": 10.5, "RPBE": 10.7, "spread": 0.6}, "400 °C": {"r²SCAN": 11.6, "PBEsol": 11.8, "RPBE": 11.9, "spread": 0.3}}, "in_r²SCAN": {"with_no_vacancy": {"distance_from_the_site_Å": 0.6, "neighbours": {"Si": {"count": 2, "shortest_Å": 2.27, "mean_Å": 2.29}, "Ta": {"count": 4, "shortest_Å": 2.74, "mean_Å": 2.78}, "W": {"count": 3, "shortest_Å": 2.67, "mean_Å": 2.69}}, "charge_e": null, "moment_μB": 0.0}, "at_the_start": {"neighbours": {"Si": {"count": 2, "shortest_Å": 2.28, "mean_Å": 2.28}, "Ta": {"count": 3, "shortest_Å": 2.71, "mean_Å": 2.81}, "W": {"count": 3, "shortest_Å": 2.63, "mean_Å": 2.74}}, "charge_e": null, "moment_μB": 0.0, "atoms_near": "Si 1.27 -1.85 -0.42; Si -2.21 -0.40 -0.42; W -1.54 0.36 2.10; W 1.17 -1.24 2.10; Ta -1.10 1.27 -2.13; Ta -1.20 -2.23 1.21; Si 0.05 2.32 1.62; W 1.20 -0.37 -2.58; Si 2.23 1.16 1.44; Ta -0.90 -1.85 -2.04; W -2.20 2.27 0.27"}, "at_the_top": {"neighbours": {"Si": {"count": 2, "shortest_Å": 2.42, "mean_Å": 2.46}, "Ta": {"count": 2, "shortest_Å": 2.72, "mean_Å": 2.86}, "W": {"count": 2, "shortest_Å": 2.71, "mean_Å": 2.84}}, "charge_e": null, "moment_μB": 0.0}, "moving_most_across_the_top": "the guest", "at_the_end": {"neighbours": {"Si": {"count": 1, "shortest_Å": 2.51, "mean_Å": 2.51}, "W": {"count": 6, "shortest_Å": 2.49, "mean_Å": 2.73}}, "charge_e": null, "moment_μB": 0.0}, "jump_Å": 3.11, "neighbours_left_behind": 7, "other_atoms_that_moved_over_1_Å": [], "band": [[0.0, 0.0], [0.4, 0.1], [1.0, 0.23], [1.8, -0.05], [2.3, -0.2], [2.7, -0.08], [3.1, -0.11]], "band's_warnings": ["neb_end_point"], "moved_with_spin": false, "rise_in_the_cell's_pressure_from_start_to_top_GPa": 0.01, "estimated_change_at_a_relaxed_volume_eV": {"barrier": 0.0}}}], "run_times": ["r²SCAN relaxations and elastic bands in our DFT code, for a hop into a vacancy, 6 runs (99 atoms): 19 to 38 s each on one H100.", "searches for lower electronic states, and single points in r²SCAN, PBEsol and RPBE, in our DFT code, 6 runs (99 to 100 atoms): 38 to 137 s each on one H200.", "a search for paths on the learned potential PET-MAD-S 1.6, 4 runs (99 atoms): 52 to 561 s each on 4 vCPUs (Intel Xeon).", "searches for lower electronic states, and single points in r²SCAN, PBEsol and RPBE, in our DFT code, 9 runs (99 to 100 atoms): 43 to 131 s each on one H100.", "r²SCAN relaxations in our DFT code, of a guest on the host's site, 4 runs (100 atoms): 278 to 360 s each on 8 vCPUs (AMD EPYC 9755).", "r²SCAN relaxations and elastic bands in our DFT code, for a hop into a vacancy, 2 runs (99 atoms): 36 to 38 s each on one H200.", "r²SCAN relaxation of an element's crystal in our DFT code, 3 runs (1 to 2 atoms): 7 to 11 s each on 8 vCPUs (AMD EPYC).", "PBEsol relaxation of an element's crystal in our DFT code, 3 runs (1 to 2 atoms): 6 to 8 s each on 8 vCPUs (AMD EPYC).", "RPBE relaxation of an element's crystal in our DFT code, 3 runs (1 to 2 atoms): 6 to 9 s each on 8 vCPUs (AMD EPYC)."]}